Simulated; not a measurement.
{"formula": "Sr2Bi2O5", "space_group": "Pnma", "property": "large polarons", "method": {"name": "r²SCAN, by Fröhlich's model and Feynman's solution of it, from the band masses, the Born charges and the vibrations at Γ", "program": "dft", "known_error": "In our tests on six simple semiconductors and halides, the electrons' coupling lay within 20% of the value that follows from measurements in five (listed by Devreese, arXiv:cond-mat/0004497) and was half of it in CuCl (whose measured phonon we took from memory), and holes, edges of d or f bands and compounds of Pb, Bi or Po weren't tested."}, "notes": ["Spin–orbit coupling is left out. Where the edge is made of the p, d or f levels of Bi, it can change a mass severalfold, and the other values change with the mass.", "Masses are in electron masses, at the polar phonons' energy from each band edge, and α is the Fröhlich coupling. The model leaves out short-range forces, which can trap a carrier whatever its α.", "Here k is in the reciprocal vectors of the cell that is given."], "caution": "Some of these results are doubtful; see the notes after them.", "values": {"electron_frohlich_coupling": 2.14, "electron_polaron_binding_meV": 108, "electron_polaron_mass_m_e": 1.0, "hole_frohlich_coupling": 3.64, "hole_polaron_binding_meV": 188, "hole_polaron_mass_m_e": null, "mean_longitudinal_polar_phonon_meV": 49}, "structure": {"cell": {"a": 14.385, "b": 6.185, "c": 7.671}, "sites": [["Sr", "4c", 0.0533, 0.25, 0.1233], ["Sr", "4c", 0.0661, 0.25, 0.6267], ["Bi", "4c", 0.3089, 0.25, 0.369], ["Bi", "4c", 0.3161, 0.25, 0.8836], ["O", "4c", 0.258, 0.25, 0.6282], ["O", "8d", 0.0864, 0.5102, 0.3674], ["O", "8d", 0.0929, 0.511, 0.882]], "relaxed_in": "r²SCAN", "starting_structure": "a calculated one from the Materials Project"}, "ground_state": {"method": "r²SCAN", "program": "dft", "energy_above_hull_meV_per_atom": 0, "magnetic_order": "none"}, "notes_on_the_results": {"notes": ["ε∞ is 4.13 and ε₀ is 9.39, and 1/ε∞ − 1/ε₀, as a mean over directions, is 0.136. The longitudinal polar modes that screen most lie between 23 and 82 meV. One mean stands for them only roughly.", "Electrons, at a point near k = (0, 0.27, 0): the conductivity mass is 0.54, and α uses ⟨√m⟩² = 0.79. Summed over the polar modes, α is 2.14, and with a mean phonon of 49 meV the length √(ħ/2mω) is 9.9 Å. The polaron is bound by 108 meV, and its mass is 1.0. With the band's anisotropy, the coupling is taken to add to the polaron's mass as α = 3.02 would in a round band. By direction and band, the masses run from about 0.22 to 4.0 or more, so one mass stands for them only roughly.", "Holes, at Γ: the conductivity mass is 1.1, and α uses ⟨√m⟩² = 2.2, over 2 bands. Summed over the polar modes, α is 3.64, and with a mean phonon of 49 meV the length √(ħ/2mω) is 5.9 Å. The polaron is bound by 188 meV, and its mass is 5.8. With the band's anisotropy, the coupling is taken to add to the polaron's mass as α = 5.55 would in a round band. The bands' mixing, which is left out, would make the polaron heavier. By direction and band, the masses run from about 0.36 to 32 or more, so one mass stands for them only roughly. The polaron's mass counts as no value, since at so strong a coupling it rises steeply with any error in α, and the carrier may trap itself.", "The remaining notes are on the crystal's structure and ground state.", "Learned potentials relaxed some other structures of this formula and put them higher, and DFT didn't calculate them, so one may still be lower.", "Without spin–orbit coupling, a wide gap in r²SCAN of an oxide of Bi is typically within about 10% of the measured edge of absorption."]}, "run_times": {"this_property": ["r²SCAN DFPT Γ-point phonons, permittivity and Born charges with their ground state (36 atoms, 24 k-points, 192-point k-mesh for the field's response in a reduced basis): 44 min on 16 vCPUs (Intel Xeon).", "r²SCAN single point with band energies, 2 runs (36 atoms, 18 k-points): 37 s (bands at 98 k-points) and 48 s (bands at 56 k-points) on 16 vCPUs.", "Together these used 12 vCPU-hours."]}}